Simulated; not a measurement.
{"formula": "K2PtCl4", "space_group": "P4/mmm", "property": "electric field gradients and quadrupole couplings", "method": {"name": "r²SCAN+rVV10", "program": "dft", "known_error": "In our tests on 74 crystals, 83 quadrupole couplings of various elements lay typically 10% from the measured ones, and within 25% four times in five, though small ones can be far off."}, "notes": ["The gradients are for atoms at rest. Vzz is the tensor's principal value of largest size. A coupling is the size of eQVzz/h, for the isotope's tabulated quadrupole moment Q (Stone, IAEA, INDC(NDS)-0833, 2021).", "Spin–orbit coupling is left out, which can move the gradients at and beside Pt. In our tests it moved some heavy elements' by next to nothing, and Bi's in Bi₂Se₃ by over half.", "The remaining notes are on the crystal's structure and ground state.", "In our tests on compounds of Rh, Ir, Pd, Pt or Au with oxygen or a halogen, the gap in r²SCAN+rVV10 was typically 30 to 50% narrower than HSE06's, which may itself be too wide.", "With spin–orbit coupling a gap in r²SCAN+rVV10 is usually too narrow, so it needn't be nearer the real one than the gap without."], "caution": "Some of these results are doubtful; see the notes after them.", "structure": {"cell": {"a": 6.958, "c": 4.045}, "sites": [["K", "2e", 0, 0.5, 0.5], ["Pt", "1a", 0, 0, 0], ["Cl", "4j", 0.2351, 0.2351, 0]], "relaxed_in": "r²SCAN+rVV10", "starting_structure": "a measured one from the Crystallography Open Database"}, "values": {"sites": {"K": {"Vzz_1e21_V_per_m2": 0.39, "asymmetry": 0.83, "isotope": "39K", "quadrupole_coupling_size_MHz": 0.564, "highest_NQR_line_MHz": 0.313}, "Pt": {"Vzz_1e21_V_per_m2": null}, "Cl": {"Vzz_1e21_V_per_m2": 19.2, "asymmetry": 0.09, "Vzz_axis": "at right angles to c (towards a neighbouring Pt)", "isotope": "35Cl", "quadrupole_coupling_size_MHz": 37.9, "highest_NQR_line_MHz": 19.0}}}, "ground_state": {"method": "r²SCAN+rVV10", "program": "dft", "energy_above_hull_meV_per_atom": 16, "magnetic_order": "none"}, "notes_on_the_results": {"notes": ["In 10²¹ V/m², Vzz comes out as −16.4 (asymmetry 0.00) at Pt. That isn't given as a value, since it's what is left of large parts that cancel, on which our codes have disagreed.", "Among the atoms of Cl, Vzz lies along 2 different directions.", "By Löwdin's projections, Cl's p orbital along the axis of Vzz holds 1.63 electrons, and the two across it 1.96 each on average. These counts move charge from anions to cations, so they compare only between sites with like neighbours, and to about 0.03 electron. In our tests such counts followed large changes of a gradient, but not always those of about 10%.", "Where the asymmetry is near 1, Vzz's sign and axis say little."]}, "run_times": {"this_property": ["r²SCAN+rVV10 single point with electric field gradients (7 atoms, 192 k-points): 10 s on 4 vCPUs (AMD EPYC).", "r²SCAN+rVV10 single point (7 atoms, 192 k-points): 12 s on 4 vCPUs (AMD EPYC).", "Together these used 88 vCPU-seconds."]}}